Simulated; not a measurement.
{"formula": "YSiSe3", "space_group": "P2_1/c", "property": "orbital make-up of the electronic states", "method": {"name": "r²SCAN, with Löwdin's projections of the states", "program": "our DFT code", "known_error": "In our tests on 61 crystals, our DFT code and VASP agreed within 0.05 eV on a centre and 1 point on a share nine times in ten, but another choice of orbitals often changes a share by 10 to 60% of itself, and typically moves a centre by 0.1 eV, or by 0.3 for an early metal's d and 0.7 for a metal's p."}, "notes": ["Our DFT code projects the states on free atoms' orbitals, made orthogonal by Löwdin's method, and our own script averages over energy, so counts and shares are approximate.", "A shell's centre is the mean energy of the middle 80% of its filled states, over all its element's atoms, and its marks are the means around their 10% and 90% points. Its count includes its share of the bonds, so a formally empty shell has one too.", "Energies are from the valence-band top, and states are counted down to −17 eV. A shell may have gaps between its marks, so its centre is a mean and needn't be a level. Weight in a distant band can pull a mark far out, and the centre too.", "The shares of the highest filled and the lowest empty state are means over any states that are degenerate with them. Those within 0.3 eV can differ, since a flatter band nearby can outweigh that state.", "The rest of the states lies in shells that aren't named, such as most elements' outer s, or in no orbital, as between the atoms. Most metals' empty p shells aren't projected on, so their neighbours' counts and shares take in part of that weight.", "The d shell of Y is wide enough to take in part of the neighbours' states, so its weight in the filled states can be too high.", "These states are calculated without spin–orbit coupling, which would split Se 4p.", "The remaining notes are on the crystal's structure and ground state.", "The gap in r²SCAN is typically 20 to 30% too narrow, by our tests."], "values": {"filled_shells": {"Y 4d": {"electrons_per_atom": 1.6, "centre_eV": null, "lower_mark_eV": null, "upper_mark_eV": -0.9}, "Si 3p": {"electrons_per_atom": 2.4, "centre_eV": null, "lower_mark_eV": null, "upper_mark_eV": -1.4}, "Se 4p": {"electrons_per_atom": 4.6, "centre_eV": -2.41, "lower_mark_eV": -4.9, "upper_mark_eV": -0.7}}, "shares_within_0.3_eV_of_the_valence_band_top_percent": {"Se 4p": 78, "Si 3p": 11, "Y 4d": 4, "the rest": 6}, "shares_within_0.3_eV_of_the_conduction_band_bottom_percent": {"Y 4d": 69, "Se 4p": 9, "Si 3p": 7, "the rest": 15}, "shares_of_the_highest_filled_state_percent": {"Se 4p": 79, "Si 3p": 15, "Y 4d": 1, "the rest": 4}, "shares_of_the_lowest_empty_state_percent": {"Y 4d": 70, "Se 4p": 9, "Si 3p": 9, "the rest": 12}}, "structure": {"cell": {"a": 6.759, "b": 7.465, "c": 11.584, "beta": 122.96}, "sites": [["Y", "4e", 0.2043, 0.1239, 0.2512], ["Si", "4e", 0.1421, 0.6029, 0.0637], ["Se", "4e", 0.0806, 0.1747, 0.9275], ["Se", "4e", 0.2777, 0.6933, 0.9328], ["Se", "4e", 0.4171, 0.0267, 0.7646]], "relaxed_in": "r²SCAN", "starting_structure": "a calculated one from the Alexandria database"}, "ground_state": {"method": "r²SCAN", "program": "our DFT code", "energy_above_hull_meV_per_atom": 28, "magnetic_order": "none"}, "notes_on_the_results": {"notes": ["Part of Y 4d lies far down, among the s bands, which pull its lower mark down to −11.1 eV, and can pull its centre too, which comes out at −3.08 eV, so neither is given as a value.", "Part of Si 3p lies far down, among the s bands, which pull its lower mark down to −12.8 eV, and can pull its centre too, which comes out at −5.40 eV, so neither is given as a value."]}, "run_times": {"this_property": ["Our DFT code, r²SCAN single point with density of states (20 atoms, 48 k-points, 384-point k-mesh for the density of states): 63 s on 16 vCPUs (AMD EPYC)."]}}